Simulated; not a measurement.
{"formula": "LaCoO3", "space_group": "R-3c", "property": "infrared spectrum", "method": {"name": "PBEsol+U (U = 3.32 eV on Co), from the harmonic vibrations at Γ and the Born charges", "program": "dft", "known_error": "In our tests of r²SCAN on 200 measured infrared and Raman lines of 41 crystals, half of the frequencies were within 1.6% and nine in ten within 7%, soft ones worst, but no intensity was compared with a measurement; none of those tests was in PBEsol+U."}, "notes": ["By symmetry, the optical modes are A1g + 4Eg, seen in Raman spectra alone; 3A2u + 5Eu, seen in infrared spectra alone; and 2A1u + 3A2g, seen in neither.", "The lines are at their harmonic, transverse frequencies. Stability away from Γ wasn't calculated. Intensities are areas, averaged over directions and for a mole of the formula as it's written. A relative one has the largest as 100, and is null where symmetry forbids the line. Brackets give the direction of the field that is absorbed. Only the main shares of the kinetic energy are given. A line with no motion named may still stretch bonds.", "The remaining notes are on the crystal's structure and ground state.", "In a compound of low-spin Fe, Co or Ni without moments, the gap in r²SCAN+U can be too wide as well as too narrow."], "caution": "The crystal's structure or ground state is in some doubt; see the notes after the results.", "structure": {"cell": {"a": 5.436, "c": 13.083}, "sites": [["La", "6a", 0, 0, 0.25], ["Co", "6b", 0, 0, 0], ["O", "18e", 0.4491, 0, 0.25]], "relaxed_in": "r²SCAN+U (U = 2.3 eV on Co)", "starting_structure": "a calculated one from the Materials Project"}, "values": {"infrared_active_lines": 8, "strongest_line_cm-1": null}, "ground_state": {"method": "r²SCAN+U", "program": "dft", "energy_above_hull_meV_per_atom": 0, "magnetic_order": "none"}, "notes_on_the_results": {"notes": ["Perturbation theory here doesn't take r²SCAN+U with spin, so the crystal was relaxed again in PBEsol+U, with a U of 3.32 eV on Co. These results are for that crystal, and the structure that is given is the one from which it began. The new cell is 3.0% smaller, and its gap on the k-mesh is 0.80 eV. The crystal counts as one without moments, though its state keeps up to 0.1 μB on some atoms. Its numbers are therefore a GGA's, and don't compare with the r²SCAN values of other crystals without moments. So the spectrum's numbers are only as calculated, and none but the number of lines counts as a value.", "The Born charges, as means over directions and each element's atoms, are 4.39 for La, 3.58 for Co and −2.66 for O.", "The remaining notes are on the crystal's structure and ground state.", "It has no moments but a trace, of 0.08 μB. Its two spins still fill differently shaped orbitals. That is a mixture of low and high spin, which this method can give near a spin crossover, and which may not be real."]}, "run_times": {"this_property": ["PBEsol+U single point, 3 runs (10 atoms): from 7 s (108 k-points, spin-polarised) to 8 s (8×8×8 k-mesh) on 4 vCPUs (AMD EPYC), summing to 22 s.", "PBEsol+U relaxation (10 atoms, 196 k-points, 5 steps): 7 s on 4 vCPUs (AMD EPYC).", "PBEsol+U single point with band energies, 2 runs (10 atoms, 7×7×7 k-mesh): 7 s (bands at 8 k-points) and 9 s (bands at 117 k-points) on 4 vCPUs (AMD EPYC).", "PBEsol+U DFPT Γ-point phonons, permittivity and Born charges with their ground state (10 atoms, 6×6×6 k-mesh, 6×6×6 k-mesh for the field's response in a reduced basis): 1.8 min on 16 vCPUs (AMD EPYC).", "Together these used 32 vCPU-minutes."]}}